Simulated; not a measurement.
{"formula": "ScAuGe", "space_group": "F-43m", "property": "band gap under pressure", "method": {"name": "r²SCAN, from cells of slightly less and more volume with the shape and atoms relaxed, at 0 K", "program": "dft", "known_error": "In our tests of r²SCAN on nine mostly stiff crystals without moments, the gap's dE/d ln V was on average 1.0 eV from the measured one and its dE/dP 7 meV per GPa, though a soft crystal's error per GPa can be many times that."}, "notes": ["The slopes leave out spin–orbit coupling, which can change them.", "The remaining notes are on the crystal's structure and ground state.", "In an intermetallic compound, boride, carbide or silicide of a transition metal, the gap in r²SCAN can be too wide as well as too narrow.", "With spin–orbit coupling a gap in r²SCAN is usually too narrow, so it needn't be nearer the real one than the gap without."], "caution": "Some of these results are doubtful; see the notes after them.", "values": {"gap_slope_with_pressure_meV_per_GPa": 8.0, "gap_slope_with_log_volume_eV": -0.86, "least_direct_gap_slope_with_log_volume_eV": -8.22, "hydrostatic_bulk_modulus_GPa": 108}, "structure": {"cell": {"a": 6.234}, "sites": [["Sc", "4a", 0, 0, 0], ["Au", "4c", 0.25, 0.25, 0.25], ["Ge", "4b", 0.5, 0.5, 0.5]], "relaxed_in": "r²SCAN", "starting_structure": "a calculated one from the Materials Project"}, "ground_state": {"method": "r²SCAN", "program": "dft", "energy_above_hull_meV_per_atom": 11, "band_gap_eV": 0.39, "band_gap_with_spin_orbit_eV": 0.23, "magnetic_order": "none"}, "notes_on_the_results": {"notes": ["With 1% less and more volume (steps of 0.01 in ln V), and the shape and atoms relaxed, the pressure changes by +1.10 and −1.05 GPa, which is a bulk modulus of 108 GPa.", "The r²SCAN gap changes by +9 meV when squeezed and by −9 meV when stretched, so dE/d ln V is −0.86 eV and dE/dP is 8.0 meV per GPa.", "The least direct gap changes by +83 meV when squeezed and by −82 meV when stretched, so its dE/d ln V is −8.22 eV and its dE/dP is 76.1 meV per GPa.", "A slope of under 1 eV in the volume is within the method's error, so even its sign is unsure.", "The remaining notes are on the crystal's structure and ground state.", "The crystal lies 11 meV per atom above another structure of this formula, a measured one (COD 1510169) in space group P6_3mc."]}, "run_times": {"this_property": ["r²SCAN relaxation in a fixed cell, 3 runs (3 atoms, 9×9×9 k-mesh, 1 step): 7 to 10 s each on 4 vCPUs (Intel Xeon), summing to 24 s.", "r²SCAN single point with band energies, 3 runs (3 atoms, 7×7×7 k-mesh, bands at 33 k-points): 8 to 9 s each on 4 vCPUs (Intel Xeon), summing to 26 s.", "Together these used 3.3 vCPU-minutes."]}}